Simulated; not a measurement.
{"formula": "LiYCu2As2", "space_group": "P-3m1", "property": "optical response and colour of a metal", "method": {"name": "r²SCAN", "program": "dft", "known_error": "In our tests on 21 metals, its reflectance near 633 nm missed the measured one by 4 percentage points in the median, but by 19 to 28 in copper, TiN and AuAl₂, and in an earlier test by 38 in VN."}, "notes": ["The spectrum is that of independent particles, without local fields or spin–orbit coupling. The free electrons' damping isn't calculated, but taken as 0.1 eV. The transitions between bands are smeared by 0.1 eV, and their lifetimes, which would smooth peaks and dips, are left out.", "A reflectance is a flat surface's at normal incidence, and the colour is that of its mirror reflection in daylight. They and ε are means over polarisations. The film is free-standing and has that mean ε, and the sunlight is AM1.5G. The sphere is far smaller than the wavelength, and a value for a range is a mean over photon energy.", "r²SCAN puts the filled d bands of Cu too high, so any transitions from them begin too low, in a true metal by some tenths of an eV.", "The lowest plasmon is taken as the first energy at which ε₁ rises through zero with an ε₂ under 2, or under 5 if that zero is sharp. The strongest peak of energy loss can lie far higher. Over 8 eV ε₁ often grazes zero, so the plasmon can be many eV wide, and another zero could have counted. Its energy hasn't been tested against measurement."], "values": {"unscreened_plasma_energy_of_free_electrons_eV": 1.58, "polarisation_of_plasmon_and_onset": "none, as they are those of the mean ε", "lowest_plasmon_eV": 16.46, "interband_onset_eV": null, "reflectance_percent": {"450 nm": 43, "550 nm": 43, "633 nm": 45, "650 nm": 45}, "permittivity_at_633_nm": {"ε1": 8.6, "ε2": 16}, "interband_ε2": {"0.5 eV": 0.81, "0.75 eV": 6.0, "1 eV": 13, "1.25 eV": 18, "1.5 eV": 19, "2 eV": 16, "3 eV": 14, "5 eV": 9.7}, "colour_CIELAB": {"L*": 72, "a*": 1, "b*": 0, "C*": 1}, "sunlight_absorbed_by_an_opaque_piece_percent": 54, "daylight_through_a_10_nm_film_percent": 29, "width_of_hyperbolic_range_eV": 0.0, "absorption_of_a_small_sphere_in_water_um2_per_um3": {"400 to 700 nm": 12, "700 to 1350 nm": 3.4}, "mean_interband_ε2_from_800_to_2500_nm": 12}, "structure": {"cell": {"a": 4.105, "c": 6.739}, "sites": [["Li", "1a", 0, 0, 0], ["Y", "1b", 0, 0, 0.5], ["Cu", "2d", "1/3", "2/3", 0.1657], ["As", "2d", "1/3", "2/3", 0.7597]], "relaxed_in": "r²SCAN", "starting_structure": "a calculated one, made by putting other elements into a structure from the Materials Project or the Crystallography Open Database and relaxing it with the learned potential PET-OMat"}, "ground_state": {"method": "r²SCAN", "program": "dft", "energy_above_hull_meV_per_atom": 4, "magnetic_order": "none"}, "notes_on_the_results": {"notes": ["The mean ε₁ first rises through zero at 0.34 eV, but with an ε₂ of 8.1 that is too damped to count as a plasmon. The lowest zero that is sharp, or has little loss, is the plasmon at 16.46 eV.", "Up to 8 eV, the mean ε₂ of the transitions between bands has local peaks of 19 at 1.6 eV and 9.2 at 6.7 eV. It is already over 1 at 0.3 eV, the lowest energy that is looked at, so no onset is given. A clear window, in which it stays under 1 just above the plasmon, is looked for only where the plasmon lies under 5 eV.", "At 633 nm, depending on the polarisation, it reflects 46% across c and 42% along c, a contrast of 4 points.", "The absorption of a small sphere of it in water has no strong, clear peak between 0.5 and 5 eV, but rises to 50 μm² per μm³ by 5 eV. The sphere's plasmon needs ε₁ near −3.5 and a small ε₂.", "From 5.46 eV to 6.07 eV, ε₁ is negative for one polarisation and positive for another, and that is the widest of several such stretches. But to count as hyperbolic it has to be larger in size than ε₂ in both, and no such range is 0.05 eV wide. Within that stretch it comes nearest at 5.96 eV, where ε is −0.62 + 6.2i across c and 0.32 + 6.6i along c."]}, "run_times": {"this_property": ["r²SCAN single point with independent-particle optics (6 atoms, 756 k-points, 77 bands, k·p interpolation between the k-points): 61 s on 4 vCPUs (Intel Xeon)."]}}